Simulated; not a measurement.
{"formula": "LaRhGe3", "space_group": "I4mm", "property": "phonon-limited electrical resistivity", "method": {"name": "Harmonic phonons and their coupling to the electrons by linear response in r²SCAN, without spin–orbit coupling, and then the Boltzmann equation, whose result our own script scales to the converged plasma energy", "program": "dft", "known_error": "In our tests it gave 0.35 to 1.6 times the measured resistivities of 37 compounds, and typically 0.85 times."}, "notes": ["The mesh of phonons stands for a supercell 13 Å wide. The electrons' smearing of 0.4 eV, with which the phonons were calculated, can hide a weak charge-density wave. For the sums over the Fermi surface, the phonons and their coupling were interpolated onto a much denser mesh.", "The resistivity that is given without an axis is the inverse of the conductivity's mean over directions, the mean free path is a mean too, and the plasma energy a root mean square.", "In our tests on 20 superconductors, λ in r²SCAN was typically 1.5 times the value inferred from experiment."], "caution": "Some of these results are doubtful; see the notes after them.", "structure": {"cell": {"a": 4.44, "c": 10.075}, "sites": [["La", "2a", 0, 0, 0], ["Rh", "2a", 0, 0, 0.3404], ["Ge", "2a", 0, 0, 0.5798], ["Ge", "4b", 0, 0.5, 0.238]], "relaxed_in": "r²SCAN", "starting_structure": "a calculated one from the Materials Project"}, "values": {"resistivity_300K_microohm_cm": 25, "resistivity_by_axis_300K_microohm_cm": {"a": 26, "c": 23}, "resistivity_rise_300K_percent_per_K": 0.36, "resistivity_77K_microohm_cm": 4.2, "resistivity_of_8nm_wire_along_best_of_three_axes_300K_microohm_cm": 41, "current_weighted_mean_free_path_300K_nm": 8.5, "drude_lifetime_300K_fs": 12, "electronic_thermal_conductivity_by_wiedemann_franz_300K_W_per_m_K": 29, "plasma_energy_eV": 4.0, "plasma_energy_by_axis_eV": {"a": 4.0, "c": 4.2}, "root_mean_square_fermi_speed_1e6_m_per_s": 0.62, "states_of_both_spins_at_fermi_level_per_eV_per_atom": 0.33, "electron_phonon_coupling_lambda": 0.37, "transport_electron_phonon_coupling": 0.36, "phonon_energy_below_which_half_of_the_transport_coupling_lies_meV": 14, "phonon_energy_below_which_half_of_the_resistivity_at_77K_lies_meV": 13}, "measured": ["Measured: electron–phonon coupling constant 0.34 (body-centred tetragonal, non-centrosymmetric, single crystal, by McMillan's formula, specific heat with McMillan inversion)."], "ground_state": {"method": "r²SCAN", "program": "dft", "energy_above_hull_meV_per_atom": 0, "magnetic_order": "none"}, "notes_on_the_results": {"notes": ["In μΩ cm, the resistivity is 1207 times the transport coupling, λ_tr, over the square of the plasma energy in eV, times 0.96 for how fully 300 K excites the phonons, and times 0.98 for the rest: the current favours the states that scatter least, and the bands change within kT of the Fermi level. The rise with temperature and the value at 77 K are by Ziman's formula, which at 77 K lay 10 to 80% above the full Boltzmann equation in our tests.", "The wire is a square one along c, the best of three directions at right angles, whose walls scatter every electron diffusely. Wires in other directions may differ: in our two tests on cubic metals, they gave up to 7% more in NiAl, and about twice as much in ReO₃.", "The mean free path isn't scaled to the converged plasma energy, and its convergence with the mesh for the Fermi surface wasn't checked. With an eighth of the points on the mesh for the Fermi surface, the resistivity comes out within 1%, and the wire's differs by 3%. The full mesh's density of states is within 3% of the converged one. The phonons' own mesh wasn't refined. At q = (0.5, 0, 0.5) in the reciprocal axes of the cell that is given, where a distortion would double the primitive cell, the phonons are merely interpolated, so an instability there could be missed."]}, "run_times": {"this_property": ["r²SCAN single point, 2 runs (5 atoms): 5 s (5×5×5 k-mesh) and 12 s (864 k-points) on 4 vCPUs (AMD EPYC).", "r²SCAN relaxation (5 atoms, 400 k-points, 2 steps): 14 s on 4 vCPUs (AMD EPYC).", "r²SCAN DFPT electron–phonon coupling with its ground state, Boltzmann resistivity and Eliashberg equations (5 atoms, 432 k-points, 16-point q-mesh, 8,192-point fine k- and q-mesh): 66 min on 16 vCPUs (AMD EPYC).", "Together these used 18 vCPU-hours."]}}